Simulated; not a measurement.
{"material": "amorphous Si₂₆Ag₁₆S₅₈", "nominal_atomic_percent": {"Ag": 16.0, "S": 58.0, "Si": 26.0}, "how_its_cells_were_made": "The learned potential PET-MAD-S 1.6 cooled 6 melts of about 100 atoms (starting temperature 1500 to 1800 K) at 17 to 20 K/ps, under 1 GPa and with its pressure corrected to DFT's, to 45% of their starting temperature, and then to 300 K in a few ps. VASP, in r²SCAN+rVV10 without spin, then relaxed each glass's atoms and volume at 0 K. The melts were cooled under a load, which was chosen to bring six trial glasses near their measured densities. So fast a quench leaves more disorder than a real glass has, and the composition may really crystallise or unmix.", "cell": "Number 3 of 6. One cell's values scatter about the glass's.", "atoms_in_the_cell": {"Ag": 16, "S": 58, "Si": 26}, "structure": {"method": "A learned potential's quench, last relaxed in r²SCAN+rVV10 by our DFT code.", "cubic_cell_side_angstrom": 13.051, "positions_angstrom": {"Ag": [[0.31, 11.9, 8.57], [12.57, 9.24, 12.15], [1.04, 6.03, 10.64], [8.76, 8.14, 2.87], [5.86, 7.84, 3.22], [5.15, 10.07, 1.36], [4.15, 1.0, 11.49], [11.43, 8.79, 9.06], [0.86, 12.52, 4.12], [7.51, 5.73, 2.57], [9.6, 9.81, 10.94], [7.02, 7.83, 0.82], [3.2, 12.32, 0.81], [3.12, 13.01, 8.46], [9.83, 2.47, 11.68], [3.17, 11.29, 5.72]], "S": [[11.58, 11.42, 0.01], [3.36, 10.82, 3.16], [1.62, 9.09, 0.66], [12.84, 5.58, 7.9], [8.33, 0.41, 11.18], [12.74, 11.59, 6.13], [8.08, 11.53, 0.8], [3.2, 7.34, 2.9], [11.88, 7.05, 11.12], [12.36, 1.83, 12.14], [2.72, 3.96, 7.53], [10.66, 0.85, 1.82], [11.4, 7.05, 1.68], [6.74, 10.52, 3.9], [8.67, 7.32, 5.3], [10.77, 3.31, 9.07], [12.19, 2.89, 5.66], [0.39, 1.79, 8.56], [8.34, 0.32, 4.24], [10.61, 11.36, 9.33], [4.02, 10.45, 9.03], [0.19, 9.25, 3.66], [6.29, 8.38, 7.05], [8.55, 0.78, 7.83], [5.3, 12.0, 12.49], [5.72, 5.11, 8.48], [12.68, 3.66, 2.24], [10.22, 10.54, 3.16], [6.3, 8.01, 10.26], [7.07, 1.92, 0.95], [5.26, 4.48, 12.05], [2.01, 5.73, 0.09], [2.04, 3.58, 10.67], [2.37, 3.48, 3.91], [0.82, 9.64, 9.7], [5.27, 1.41, 9.29], [5.42, 4.44, 2.53], [7.23, 11.08, 9.41], [4.74, 8.11, 12.78], [2.23, 9.01, 6.41], [8.68, 3.92, 6.41], [1.83, 12.93, 10.76], [8.94, 6.45, 8.83], [10.02, 4.65, 0.1], [7.83, 3.48, 9.98], [1.09, 0.22, 1.78], [4.87, 0.61, 3.34], [2.48, 0.73, 6.1], [5.33, 2.96, 5.67], [2.98, 7.06, 9.2], [4.07, 6.2, 5.64], [0.29, 6.14, 4.53], [9.21, 10.57, 6.4], [11.67, 8.38, 6.52], [9.58, 4.41, 3.48], [5.63, 12.61, 6.35], [8.9, 7.92, 12.27], [3.43, 2.38, 0.62]], "Si": [[6.35, 12.56, 4.35], [7.01, 0.1, 12.86], [7.32, 1.4, 9.5], [3.22, 4.09, 12.42], [2.12, 9.21, 2.77], [3.1, 7.48, 0.75], [8.69, 11.29, 4.47], [3.55, 4.11, 5.57], [9.03, 4.35, 8.44], [8.88, 11.74, 8.17], [11.89, 6.26, 6.09], [12.42, 0.29, 0.67], [10.04, 11.89, 1.46], [6.84, 6.91, 8.55], [12.4, 3.5, 7.73], [4.41, 1.07, 5.43], [0.34, 4.05, 4.24], [11.0, 4.98, 2.0], [9.69, 5.58, 5.39], [5.94, 9.5, 8.81], [2.43, 9.05, 8.58], [5.41, 3.32, 0.84], [3.85, 5.76, 7.7], [0.23, 9.63, 5.78], [0.9, 1.72, 10.67], [10.55, 6.75, 12.74]]}}, "density": {"method": "The volume that VASP's r²SCAN+rVV10 gave after the learned potential's quench.", "known_error": "It was about 4% under the measured density in 32 chalcogenide glasses and films.", "g_per_cm3": 3.22}, "thermal_conductivity": {"method": "Calculated by the harmonic theory of Allen and Feldman, in r²SCAN+rVV10 without spin, by our plane-wave PAW DFT code. That relaxed the cell's atoms again at its volume, to 0.003 eV/Å, and found its force constants by perturbation theory, at 420 eV and Γ. They were interpolated to 4×4×4 wavevectors, with the long-ranged forces of the Born charges. A mode's diffusivity sums its couplings to the others by the heat flux, and we gave that sum's delta function a Gaussian's standard deviation of 0.68 meV, which is four spacings of the lower half of the modes. The modes have Bose–Einstein statistics, and the structure is frozen at every temperature. Anharmonicity, the long free paths of sound waves, any electrons' heat and a film's interfaces are left out.", "known_error": "It usually reads low, and it failed its check on changes. For about 35 chalcogenide glasses and films at room temperature, it gave a median of about 0.75 of the measured value, and 0.6 to 1.15 for eight in ten. Most bulk selenides read about 0.7, as did Ge₂Sb₂Te₅, the best-measured film, while one laboratory's films and two Te-rich glasses mostly read high. It followed the changes among bulk Ge–Ga–Se glasses, but among like tellurides it did worse than assuming none. Other temperatures are unchecked, and many such glasses soften or crystallise below 600 K.", "at_300_k_w_per_m_k": 0.29, "along_x_y_and_z_at_300_k_w_per_m_k": [0.317, 0.262, 0.29], "by_temperature_w_per_m_k": {"100 K": 0.207, "150 K": 0.245, "200 K": 0.267, "250 K": 0.281, "300 K": 0.29, "400 K": 0.3, "500 K": 0.305, "600 K": 0.309}}, "dielectric_response": {"method": "Perturbation theory in r²SCAN+rVV10 by our DFT code, on one shifted k-point, with the ions' part from the harmonic modes at Γ. One soft mode can dominate that part in a cell.", "known_error": "These weren't checked against measurements, and defect levels in a quenched cell's gap can inflate them. In 99 chalcogenide cells the electronic constant was a median 6% above that of a method in VASP, and the static one 9%.", "electronic_dielectric_constant": 5.52, "static_dielectric_constant": 9.7, "mean_born_charges_e": {"Ag": 1.01, "S": -1.5, "Si": 2.73}}, "run_times": ["r²SCAN+rVV10 relaxation, perturbation theory with a field and Allen–Feldman sums in our DFT code (100 atoms): 623 s on 16 vCPUs (AMD EPYC)."]}